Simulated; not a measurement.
{"formula": "CdTi(SO4)3", "space_group": "R3c", "property": "refractive index and optical absorption", "method": {"name": "r²SCAN by independent particles, moved to HSE06's gap, without excitons, local fields, phonons or spin–orbit coupling", "program": "dft", "known_error": "In our tests on 54 crystals with direct gaps over 1.2 eV, it missed the refractive index measured below the gap by 3% on average, while Abbe numbers were about a quarter too high, and absorption near the edge was often only half the measured."}, "notes": ["The onsets share the error of HSE06's gap. In our tests on 35 oxides of early transition metals to which it gave over 4 eV, HSE06's gap was always wider than the measured one, mostly an edge of absorption, by 1.0 eV on average.", "The remaining notes are on the crystal's structure and ground state.", "The gap in r²SCAN is typically 20 to 30% too narrow, by our tests."], "caution": "The crystal's structure or ground state is in some doubt; see the notes after the results.", "structure": {"cell": {"a": 8.157, "c": 24.498}, "sites": [["Cd", "6a", 0, 0, 0.016], ["Ti", "6a", 0, 0, 0.2084], ["S", "18b", 0.0542, 0.3645, 0.2816], ["O", "18b", 0.0655, 0.2602, 0.9683], ["O", "18b", 0.0901, 0.2426, 0.5766], ["O", "18b", 0.0933, 0.2221, 0.2546], ["O", "18b", 0.1919, 0.4416, 0.3287]], "relaxed_in": "r²SCAN", "starting_structure": "a guess, made by putting other elements into another crystal's structure, and relaxing or resizing it with learned potentials"}, "values": {"refractive_index_at_long_wavelengths": 1.75, "electronic_permittivity": 3.05, "refractive_index_at_589_nm": 1.8, "refractive_index_at_589_nm_by_polarisation": {"across c": 1.79, "along c": 1.81}, "birefringence_at_long_wavelengths": 0.02, "birefringence_at_589_nm": 0.026, "abbe_number": 20, "onset_of_direct_absorption_at_1_per_μm_eV": 4.05, "onset_above_band_gap_eV": 0.02, "onset_of_direct_absorption_at_10_per_μm_eV": 4.18, "direct_absorption_at_589_nm_per_μm": 0, "efficiency_of_an_ideal_solar_cell_0.5_μm_thick_by_direct_absorption_percent": 0.0}, "ground_state": {"method": "r²SCAN", "program": "dft", "energy_above_hull_meV_per_atom": 0, "magnetic_order": "none"}, "notes_on_the_results": {"notes": ["Every transition is moved up by 1.20 eV, which makes the least direct gap 4.05 eV, as in HSE06. The band gap in HSE06 is 4.02 eV, and without phonons nothing is absorbed between the two.", "The transition across r²SCAN's least direct gap, at Γ, is weak: its Kane energy 2|p|²/m is 0.02 eV, as a mean over polarisations (0.01 across c and 0.05 along c). Several states lie at each end, and the Kane energy is summed over those at one end. The first transition at that point whose mean Kane energy is 1 eV or more lies 0.65 eV higher.", "Up to 11 eV, the mean ε₂, smoothed by 0.1 eV, has peaks of 4.2 at 4.7 eV, 1.5 at 6.2 eV and 1.4 at 8.4 eV.", "The remaining notes are on the crystal's structure and ground state.", "The crystal's relaxation moved far from the starting structure."]}, "run_times": {"this_property": ["HSE06 single point with band energies (34 atoms, 25 k-points, bands at 5 k-points): 2.1 min on 16 vCPUs (Intel Xeon).", "r²SCAN single point with independent-particle optics (34 atoms, 50 k-points, 233 bands, k·p interpolation between the k-points): 86 s on 4 vCPUs (AMD EPYC).", "r²SCAN single point with independent-particle optics (34 atoms, 50 k-points, 1 k-point for the optics, 63 empty bands): 34 s on 4 vCPUs (AMD EPYC).", "Together these used 42 vCPU-minutes."]}}